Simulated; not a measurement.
{"formula": "Li2Si3O7", "space_group": "Pbcm", "property": "Bader charges", "method": {"name": "r²SCAN, with Bader's analysis of the density", "program": "our DFT code", "known_error": "In our tests on over 100 crystals, our DFT code's and VASP's mean charges of an element differed by 0.01 e in the median, and by about 0.3 e at most, in perchlorates, where our DFT code's match a calculation with all the electrons."}, "notes": ["A Bader charge is not an oxidation state: in a salt it's usually smaller, and in an alloy it also counts how the atoms share the space.", "Our own script averages the atoms' charges, and gives any maximum of the density on a bond between two like atoms of a non-metal or metalloid to those atoms.", "The remaining notes are on the crystal's structure and ground state.", "The gap in r²SCAN is typically 20 to 30% too narrow, by our tests."], "values": {"mean_charges_e": {"Li": 0.9, "Si": 3.35, "O": -1.69}, "mean_basin_volumes_Å3": {"Li": 3.0, "Si": 2.8, "O": 18.3}}, "structure": {"cell": {"a": 5.977, "b": 4.87, "c": 19.673}, "sites": [["Li", "8e", 0.1446, 0.0595, 0.0438], ["Si", "4d", 0.1514, 0.5824, 0.25], ["Si", "8e", 0.3536, 0.5546, 0.1039], ["O", "4d", 0.0758, 0.9011, 0.25], ["O", "8e", 0.1602, 0.0458, 0.5552], ["O", "8e", 0.2995, 0.5154, 0.1839], ["O", "8e", 0.4121, 0.6186, 0.5899]], "relaxed_in": "r²SCAN", "starting_structure": "a measured one from the Crystallography Open Database"}, "ground_state": {"method": "r²SCAN", "program": "our DFT code", "energy_above_hull_meV_per_atom": 1, "magnetic_order": "none"}, "run_times": {"this_property": ["Our DFT code, r²SCAN single point with Bader charges (48 atoms, 64 k-points): 32 s on 16 vCPUs (AMD EPYC)."]}}